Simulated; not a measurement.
{"formula": "CuWO4", "space_group": "P-1", "property": "magnetic ordering temperature, exchange couplings and magnons", "method": {"name": "r²SCAN fit to collinear orders' energies, with a classical Monte Carlo", "program": "The DFT code and UppASD 6.0.2", "known_error": "On insulators in our tests, it came within a quarter of the measured ordering temperature for 8 of 17, and was mostly too high."}, "notes": ["The couplings are from the energies of collinear orders, with the relaxed crystal held. 25 runs were made, in cells of up to 24 atoms. The k-meshes have 36 to 72 points.", "The Curie–Weiss temperature is much rougher than an ordering temperature, and can have the wrong sign where couplings compete.", "With the same couplings, quantum spins S would have mean-field and Curie–Weiss temperatures (S + 1)/S times as large as these classical ones.", "The values leave out spin–orbit coupling.", "The remaining notes are on the crystal's structure and ground state.", "r²SCAN can choose the wrong magnetic order, or give one to a crystal that really has none."], "caution": "Some of these results are doubtful; see the notes after them.", "structure": {"cell": {"a": 4.721, "b": 4.873, "c": 5.872, "alpha": 87.89, "beta": 82.12, "gamma": 87.03}, "sites": [["Cu", "2i", 0.0066, 0.2471, 0.3448], ["W", "2i", 0.4779, 0.2551, 0.8278], ["O", "2i", 0.2348, 0.9038, 0.3806], ["O", "2i", 0.249, 0.4298, 0.6492], ["O", "2i", 0.2836, 0.9482, 0.9104], ["O", "2i", 0.2852, 0.4295, 0.1202]], "relaxed_in": "r²SCAN", "starting_structure": "a measured one from the Crystallography Open Database"}, "values": {"neel_temperature_K": null}, "measured": ["The measured magnetic order is antiferromagnetic, at low temperature (Forsyth et al., Journal of Physics: Condensed Matter, 1991).", "The measured Néel temperature is 23 K (quoted by Ruiz-Fuertes et al., arXiv:1203.2076, 2012).", "A real order can be non-collinear, or repeat over a longer distance than any of the few arrangements that are calculated."], "ground_state": {"method": "r²SCAN", "program": "dft", "energy_above_hull_meV_per_atom": 4, "magnetic_order": "antiferromagnetic"}, "notes_on_the_results": {"notes": ["This fit gave KCuF₃ five times its measured temperature, so with spins on Cu none of the figures below is given as a value.", "They are fitted to E = −Σ J e·e over pairs of unit vectors, so a positive J favours parallel spins. There are 14 couplings, out to 7.5 Å, which take in those of longer bonds. Of the couplings, 5 are too small to tell from none, and taken as none. The fit has no separate term for 5 bonds within that reach. The fit misses the energies by 0.13 meV per spin, where those energies span 17 meV per spin. The spins are Cu 1.0 μB, by the orders' net moments.", "The chief couplings in meV, each with the first atom's number of such neighbours and how their spins lie: Cu–Cu +2.6 (1 at 2.96 Å, parallel), +0.27 (1 at 3.11 Å, parallel), +0.27 (2 at 4.72 Å, opposed), −0.41 (2 at 4.87 Å, parallel), −5.6 (1 at 5.38 Å, opposed), +0.14 (1 at 5.52 Å, opposed), −8.6 (1 at 6.28 Å, opposed), +0.17 (2 at 6.61 Å, opposed), −0.9 (2 at 7.01 Å, opposed).", "All of one atom's couplings add up to: Cu +17.1 meV. In such a sum each counts as positive where it favours this order. In the model, parallel spins lie 15 meV per spin above this order, with the structure held.", "Cooled in UppASD, the model ends in a spiral or canted state, 0.02 meV per spin below this order. That gain is 0.2% of the cooled state's energy. In that state the Cu–Cu pairs at 2.96 Å that are parallel in this order have a mean cosine of +0.92, and the Cu–Cu pairs at 4.87 Å that are parallel in this order have a mean cosine of +0.57. The gain is under twice what the fit misses its own energies by, so it doesn't show which state is really lower.", "In a classical Monte Carlo (UppASD) the cooled state orders at 25 K, against 66 K in mean field. That state isn't the collinear order that was calculated. In one direction the order has next to no stiffness, so the Monte Carlo's figure depends much on the shape of the sample that was simulated, and isn't given as a value. The Curie–Weiss temperature is −50 K.", "The remaining notes are on the crystal's structure and ground state.", "Without a U, the gap in r²SCAN of a compound with moments on an open d shell can be several times too narrow."]}, "run_times": {"this_property": ["r²SCAN single point, 23 runs (24 atoms, spin-polarised): from 8 s (36 k-points) to 26 s (40 k-points) on 16 vCPUs (AMD EPYC), summing to 5.8 min.", "r²SCAN single point, 2 runs (12 atoms, 72 k-points, spin-polarised): 25 to 34 s each on 4 vCPUs (AMD EPYC).", "UppASD, classical Heisenberg Monte Carlo temperature scan with the model's ground state and spin waves (4 spins and 26 couplings per cell, supercells of some thousands of spins): 2.1 min on 16 vCPUs (AMD EPYC).", "Together these used 2.2 vCPU-hours."]}}